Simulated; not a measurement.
{"formula": "KAgReCl6", "space_group": "P-31c", "property": "Bader charges", "method": {"name": "r²SCAN+rVV10, with Bader's analysis of the density", "program": "our DFT code", "known_error": "In our tests on over 100 crystals, our DFT code's and VASP's mean charges of an element differed by 0.01 e in the median, and by about 0.3 e at most, in perchlorates, where our DFT code's match a calculation with all the electrons."}, "notes": ["A Bader charge is not an oxidation state: in a salt it's usually smaller, and in an alloy it also counts how the atoms share the space.", "Our own script averages the atoms' charges, and gives any maximum of the density on a bond between two like atoms of a non-metal or metalloid to those atoms.", "The values leave out spin–orbit coupling.", "The remaining notes are on the crystal's structure and ground state.", "Without a U, the gap in r²SCAN+rVV10 of a compound with moments on an open d shell can be several times too narrow.", "With spin–orbit coupling a gap in r²SCAN+rVV10 is usually too narrow, so it needn't be nearer the real one than the gap without.", "The magnetic orders were compared without spin–orbit coupling, which is strong on Re, and can change which is lowest.", "r²SCAN+rVV10 can choose the wrong magnetic order, or give one to a crystal that really has none."], "caution": "The crystal's structure or ground state is in some doubt; see the notes after the results.", "values": {"mean_charges_e": {"K": 0.87, "Ag": 0.63, "Re": 1.85, "Cl": -0.56}, "mean_basin_volumes_Å3": {"K": 21.4, "Ag": 20.2, "Re": 13.4, "Cl": 31.4}}, "structure": {"cell": {"a": 6.776, "c": 12.465}, "sites": [["K", "2b", 0, 0, 0], ["Ag", "2c", "1/3", "2/3", 0.25], ["Re", "2d", "2/3", "1/3", 0.25], ["Cl", "12i", 0.0418, 0.3905, 0.64]], "relaxed_in": "r²SCAN+rVV10", "starting_structure": "a calculated one from the Alexandria database"}, "ground_state": {"method": "r²SCAN+rVV10", "program": "our DFT code", "energy_above_hull_meV_per_atom": 48, "magnetic_order": "antiferromagnetic"}, "notes_on_the_results": {"notes": ["The remaining notes are on the crystal's structure and ground state.", "The ground state's band edges weren't searched for again with spin–orbit coupling, so its gap with that may be too wide."]}, "run_times": {"this_property": ["Our DFT code, r²SCAN+rVV10 single point with Bader charges (36 atoms, 54 k-points, spin-polarised): 3.7 min on 16 vCPUs (Intel Xeon)."]}}